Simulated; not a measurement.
{"formula": "Ag8Te3Se", "space_group": "P1", "property": "Seebeck coefficient against doping and temperature", "of": {"carriers": "holes"}, "method": {"name": "Boltzmann equation at a constant relaxation time, on r²SCAN's bands with spin–orbit coupling", "program": "The DFT code and BoltzTraP2 26.3.1", "known_error": "In our tests on 18 doped crystals with gaps under 1 eV in r²SCAN, it missed 76 measured coefficients by 24 μV/K in the median, and nine in ten by under 100. Our checks add no k-points between the lines that a note describes, so a value can occasionally be off by several times what they show, above all where many bands cross near an edge, as in a supercell."}, "notes": ["The undoped values hang on the gap, and the coefficient above all on the assumption that electrons and holes have the same relaxation time. At 300 K they hold only for a perfect crystal, since a real one's defects can outnumber so few carriers.", "Each mass is that of one parabolic band with as many holes and the same conductivity or Seebeck coefficient. Those are of the holes alone, and count the undoped crystal's own among them.", "The values without an axis are for grains of all orientations side by side. In so low a symmetry the axes are the conductivity's principal ones, which are found anew at each doping and temperature.", "While one sign of carrier conducts, the coefficient depends on how the relaxation time changes with energy, and not on its length. The second set of values has scattering in proportion to the density of states, which in doped crystals missed measurements by more, nearly always falling short, and sometimes had the wrong sign.", "The highest power factor is sought among the dopings of 10¹⁷ to 10²¹ per cm³ that give the coefficient the carriers' own sign, and leave the Fermi level within 0.5 eV of the gap.", "Doping only moves the Fermi level in the static crystal's bands, which is crude at 10²¹ per cm³. Phonon drag and polarons are left out, and whether the crystal can be so doped or so heated isn't calculated.", "The remaining notes are on the crystal's structure and ground state.", "r²SCAN puts Cu's and Ag's filled d levels too high, so such a compound's gap is typically 0.6 to 1.1 eV too narrow, and can close."], "caution": "Some of these results are doubtful; see the notes after them.", "values": {"net_doping_per_cm3": [1e+18, 1e+19, 1e+20, 1e+21], "seebeck_coefficient_microvolt_per_K": {"300 K": [555, 367, 178, 39], "600 K": [-89, 306, 245, 77], "900 K": [-104, -16, 256, 111]}, "seebeck_coefficient_with_scattering_by_density_of_states_microvolt_per_K": {"300 K": [384, 314, 141, 3], "600 K": [-292, -221, 178, 31], "900 K": [-197, -217, -52, 57]}, "seebeck_coefficient_by_axis_microvolt_per_K": {"best conducting": {"300 K": [554, 362, 175, 36], "600 K": [-224, 354, 244, 73], "900 K": [-190, -106, 266, 108]}, "second": {"300 K": [567, 374, 181, 38], "600 K": [-13, 361, 245, 76], "900 K": [-49, 9, 269, 107]}, "third": {"300 K": [532, 368, 177, 49], "600 K": [57, 108, 248, 90], "900 K": [-11, 95, 203, 127]}}, "conductivity_over_relaxation_time_1e18_per_ohm_m_s": {"300 K": [0.035, 0.35, 3.4, 24], "600 K": [0.29, 0.37, 3.0, 22], "900 K": [1.3, 1.1, 2.7, 20]}, "conductivity_over_relaxation_time_by_axis_1e18_per_ohm_m_s": {"best conducting": {"300 K": [0.052, 0.52, 5.0, 36], "600 K": [0.38, 0.51, 4.3, 32], "900 K": [1.8, 1.4, 3.7, 28]}, "second": {"300 K": [0.038, 0.37, 3.8, 26], "600 K": [0.28, 0.39, 3.3, 24], "900 K": [1.3, 1.2, 2.9, 21]}, "third": {"300 K": [0.016, 0.15, 1.5, 11], "600 K": [0.2, 0.23, 1.3, 11], "900 K": [0.88, 0.86, 1.4, 9.8]}}, "undoped_seebeck_coefficient_microvolt_per_K": {"300 K": -274, "600 K": -147, "900 K": -112}, "undoped_seebeck_coefficient_with_scattering_by_density_of_states_microvolt_per_K": {"300 K": -535, "600 K": -280, "900 K": -194}, "undoped_seebeck_coefficient_by_axis_microvolt_per_K": {"best conducting": {"300 K": -462, "600 K": -255, "900 K": -192}, "second": {"300 K": null, "600 K": -75, "900 K": -59}, "third": {"300 K": -26, "600 K": -20, "900 K": -22}}, "undoped_conductivity_over_relaxation_time_1e18_per_ohm_m_s": {"300 K": 0.0067, "600 K": 0.32, "900 K": 1.3}, "undoped_conductivity_over_relaxation_time_by_axis_1e18_per_ohm_m_s": {"best conducting": {"300 K": 0.0098, "600 K": 0.45, "900 K": 1.8}, "second": {"300 K": 0.0059, "600 K": 0.3, "900 K": 1.3}, "third": {"300 K": 0.0043, "600 K": 0.21, "900 K": 0.89}}, "undoped_carriers_of_each_sign_per_cm3": {"300 K": 4.3e+16, "600 K": 2.2e+18, "900 K": 1e+19}, "fermi_level_below_the_valence_band_top_eV": {"300 K": [-0.1, -0.04, 0.03, 0.2], "600 K": [-0.21, -0.14, -0.01, 0.18], "900 K": [-0.26, -0.23, -0.08, 0.16]}, "conductivity_mass_in_electron_masses": {"300 K": [0.81, 0.81, 0.82, 1.1], "600 K": [0.92, 0.92, 0.95, 1.3], "900 K": [1.1, 1.1, 1.1, 1.4]}, "seebeck_mass_in_electron_masses": {"300 K": [1.7, 1.7, 1.7, 1.3], "600 K": [1.6, 1.6, 1.5, 1.3], "900 K": [1.5, 1.5, 1.5, 1.4]}, "highest_power_factor_over_relaxation_time_1e10_W_per_m_K2_s": {"300 K": 11, "600 K": 21, "900 K": 29}, "doping_at_that_power_factor_per_cm3": {"300 K": 1e+20, "600 K": 3e+20, "900 K": 4e+20}, "seebeck_coefficient_at_that_power_factor_microvolt_per_K": {"300 K": 157, "600 K": 168, "900 K": 167}, "gap_of_these_bands_eV": 0.3}, "structure": {"cell": {"a": 4.668, "b": 7.346, "c": 8.222, "alpha": 84.68, "beta": 90.33, "gamma": 89.51}, "sites": [["Ag", "1a", 0, 0, 0], ["Ag", "1a", 0.014, 0.858, 0.3574], ["Ag", "1a", 0.2311, 0.6224, 0.8378], ["Ag", "1a", 0.3765, 0.5301, 0.3892], ["Ag", "1a", 0.5019, 0.8131, 0.1214], ["Ag", "1a", 0.5261, 0.9679, 0.7669], ["Ag", "1a", 0.7358, 0.2112, 0.2917], ["Ag", "1a", 0.9015, 0.2934, 0.7383], ["Te", "1a", 0.2197, 0.1632, 0.4891], ["Te", "1a", 0.4819, 0.2323, 0.9867], ["Te", "1a", 0.7181, 0.6602, 0.6319], ["Se", "1a", 0.9982, 0.6198, 0.1363]], "relaxed_in": "r²SCAN", "starting_structure": "a calculated one from the Alexandria database"}, "ground_state": {"method": "r²SCAN", "program": "dft", "energy_above_hull_meV_per_atom": 25, "magnetic_order": "none"}, "notes_on_the_results": {"notes": ["The undoped crystal's own electrons and holes change the coefficient by 10 μV/K or more up to 10¹⁹ per cm³ at 600 K and up to 10²⁰ at 900 K, and the second set's often at heavier doping and lower temperature too. Those values, of which some even have their sign reversed, hang on the gap, and on giving electrons and holes the same relaxation time. r²SCAN usually makes a gap too narrow. HSE06 gives these bands a gap of 0.56 eV.", "The bands have a gap of 0.30 eV, against a gap of 0.34 eV without spin–orbit coupling.", "Within 0.3 eV of their top, the valence bands have maxima at a point near k = (−0.06, 0.17, 0.46) (2 valleys, in one spin–orbit branch), at a point near k = (−0.05, 0.13, 0.4) (2 valleys, in one spin–orbit branch, 0.02 eV lower) and at a point near k = (0.15, 0.4, −0.13) (2 valleys, in one spin–orbit branch, 0.20 eV lower). Here k is in the reciprocal axes of the conventional cell. Valleys with a barrier of under 15 meV between them count as one. Where the coupling parts the spins, a valley that is named for a point may lie beside it. Where two bands cross, the interpolation can make the crossing look like a valley.", "The sums count the calculated bands' states within 1.2 eV of the band edges, with BoltzTraP2's limit on the Fermi function's argument (fd._FD_XMAX) set to 60. For the second set, our script finds the mean squared velocity at each energy in bins of 0.005 meV, on up to eight randomly shifted k-meshes.", "BoltzTraP2 interpolated the bands from 1,223 k-points that symmetry leaves distinct, and misses further points near the edges by about 2 meV. The crystal's lattice planes lie up to 8.2 Å apart, so each k-point near a band edge was put on a line of 12 across the zone, at right angles to those planes. As a check, the sums were repeated with lines of half as many, and with a Fourier series that is smoother from one line to the next, and on a coarser mesh of the interpolated bands, each time with other random shifts. That changes the given tables of Seebeck coefficients and conductivities by 5% or less, with a coefficient's size taken as at least 86 μV/K and at most 500. Any that it changes by over 5%, or doesn't give, is null, as is an axis's coefficient wherever its conductivity is. So is any mass or power factor that rests on one, or itself changes by over 10%, or whose best doping isn't settled."]}, "run_times": {"this_property": ["r²SCAN+SOC single point with band energies, 4 runs (12 atoms, 72 k-points): from 1.9 min (bands at 74 k-points) to 2.8 min (bands at 172 k-points) on 16 vCPUs (Intel Xeon), summing to 9.2 min.", "r²SCAN+SOC single point with band energies, 4 runs (12 atoms, 72 k-points): from 2.2 min to 11 min (both of those: bands at 188 k-points) on 16 vCPUs (Intel Xeon), summing to 19 min.", "BoltzTraP2, band interpolation and Boltzmann transport, 4 runs (12 atoms, 14 bands): from 29 s to 47 s (both of those: 1,223 irreducible k-points) on 4 vCPUs, summing to 2.3 min.", "BoltzTraP2, band interpolation and search for valleys (12 atoms, 14 bands, 476 irreducible k-points): 5 s on 4 vCPUs (AMD EPYC).", "Together these used 7.7 vCPU-hours."]}}